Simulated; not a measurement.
{"case": "Pb in place of Ge or Si at the interface of Si₀.₅Ge₀.₅ on Ge(001)", "method": "The results below are calculated by density functional theory, and not measured. Each follows the name of its functional. The learned potential PET-MAD relaxed 181 starting structures. From its lowest and displacements of the best, r²SCAN in our DFT code (PAW, 500 eV, Gaussian smearing of 0.1 eV) relaxed 23 to 0.02 eV/Å on a shifted 3×3 k-mesh, and gave the listed sites' values on 7×7. The cell keeps the clean superlattice's size. HSE06, also in our DFT code, ran on the whole cell at r²SCAN's structures. Its value is its difference from r²SCAN on 3×3, added to r²SCAN's. Taking that on 2×2 instead moves the energies and shifts that are given by up to 0.01 eV. Band edges are the bulk crystal's in the same functional, placed in the cell by the potential at its atoms. For the lower density, only each region's lowest site, and any undistorted rival of a distorted one, were relaxed again by r²SCAN in a wider cell, with spin where they had it and values on 4×4. The meshes leave a change of under about 0.03 eV between the densities unresolved. A site has spin only where a moment is given. Nothing has spin–orbit coupling.", "check_against_measurements": "Eight partition energies, of B, P and As between Si or Ge and SiGe and of Be and Zn at junctions on GaAs and InP, were compared with values worked out from measured concentrations, after scaling to the measured alloy where that differed. r²SCAN had the preferred side right in all eight and missed them by 0.05 eV (root mean square), and HSE06 by 0.07 eV, against 0.12 eV for guessing no preference. Arsenic was tested only against Ge, and the values on Si are means over two ordered alloys, of which that with 25% Ge gave P no preference. No measurement tested the segregation energies to the interface itself, the shifts, the offsets, any interstitial, any other dopant or host, or any other sort of junction.", "numerical_checks": "In 13 cases at such junctions, r²SCAN single points in VASP came within 0.02 eV of our DFT code's for one segregation energy each and any shift, and a finer k-mesh moved those by up to 0.02 eV. A longer search found no lower site for that energy. In eight more, with Li, Na, Cu, Br, Tl, Pb, Sc and Cd, r²SCAN in VASP came within 0.03 eV.", "limits": "This is one ordered interface at 0 K, with one dopant atom in each cell. It has no steps, dislocations, vacancies, clusters or second phases, which can dominate a real sample, and nothing tests whether so much of the dopant would dissolve.", "interface": "Calculated figures here are r²SCAN's, unless another method is named. The cell is a coherent (001) superlattice of 28 Å of Ge and 27 Å of Si₀.₅Ge₀.₅, in the diamond structure, at r²SCAN's lattice constant of Ge (a = 5.676 Å). The Si₀.₅Ge₀.₅ is stretched by 2.3% in the plane. The Si₀.₅Ge₀.₅ is an ordered stand-in for the random alloy, in which every atom has two Ge and two Si neighbours. In r²SCAN the clean cell has a gap of only 0.28 eV on a k-mesh through Γ, so a small shift of the bands can move charge between the layers. The atoms and the period were relaxed in r²SCAN from the ideal lattice's sites. No intermixed or stepped interface was tried, and there are no dislocations.", "definitions": "The segregation energy is that of the cell with Pb on the lowest site found at the interface, less that with it on the lowest found in one side's interior, both in place of Ge or Si. It is negative where the dopant prefers the interface, which reaches from about 3.7 Å under the boundary to 2.7 Å over it. The boundary is the height at which Ge, below, meets Si₀.₅Ge₀.₅. The energies in sites count from that lowest site at the interface. Every cell is neutral and has one dopant, so in an interior too the dopants form a sheet. Its carriers can pass to the other side, 1 to 2 nm away, so that reference isn't a bulk crystal's at a set Fermi level. The shift is the rise that the dopant gives to the bands of Si₀.₅Ge₀.₅ against those of Ge, from the electrostatic potential at each side's deep atoms, followed along its slope to the boundary. Only one of the cell's two interfaces is doped. An offset is the edge of Si₀.₅Ge₀.₅ less that of Ge. Pb was also tried as an interstitial, with DFT only where the potential put that near the lowest. Sites that replace different atoms are compared at the chemical potentials that the crystals Ge and SiGe set.", "warnings": ["The alloy is one ordered arrangement. In r²SCAN two such alloys on Si departed from a steady trend with Ge by about 0.1 eV in the conduction offset and 0.06 eV in donors' energies, so smaller values needn't have a random alloy's sign."], "dopant_density_in_1e14_per_cm2": 1.55, "segregation_energy_eV": {"from the interior of Ge": {"r2SCAN": -0.02, "HSE06": -0.02}, "from the interior of Si₀.₅Ge₀.₅": {"r2SCAN": -0.06, "HSE06": -0.04}}, "band_offset_shift_eV": {"r2SCAN": 0.0, "HSE06": 0.0}, "lowest_site_at_the_interface": {"relaxed_in": "r2SCAN", "place": "the second atomic layer of Ge", "sort": "in place of Ge", "height_over_the_boundary_A": -2.1, "neighbours": "4 Ge at 2.63 Å", "replaces_atom": 75}, "partition_energy_eV": {"inside Si₀.₅Ge₀.₅ less inside Ge": {"r2SCAN": 0.04, "HSE06": 0.02}}, "band_offsets_eV": {"r2SCAN": {"clean": {"valence": -0.09, "conduction": -0.13}, "doped": {"valence": -0.09, "conduction": -0.13}}, "HSE06": {"clean": {"valence": -0.11, "conduction": -0.23}, "doped": {"valence": -0.11, "conduction": -0.23}}}, "at_a_lower_density_in_r2SCAN": {"dopant_density_in_1e14_per_cm2": 0.78, "segregation_energy_eV": {"from the interior of Ge": -0.02, "from the interior of Si₀.₅Ge₀.₅": -0.03}, "band_offset_shift_eV": 0.0, "neighbours_at_the_interface": "4 Ge at 2.64 to 2.65 Å"}, "sites": [{"relaxed_in": "r2SCAN", "place": "the interior of Ge", "sort": "in place of Ge", "height_over_the_boundary_A": -14.9, "neighbours": "4 Ge at 2.63 Å", "replaces_atom": 37, "counts_as_the_interface": false, "energy_eV": {"r2SCAN": 0.02, "HSE06": 0.02}}, {"relaxed_in": "r2SCAN", "place": "the sixth atomic layer of Ge", "sort": "in place of Ge", "height_over_the_boundary_A": -7.8, "neighbours": "4 Ge at 2.63 Å", "replaces_atom": 57, "counts_as_the_interface": false, "energy_eV": {"r2SCAN": 0.02}}, {"relaxed_in": "r2SCAN", "place": "the third atomic layer of Ge", "sort": "in place of Ge", "height_over_the_boundary_A": -3.5, "neighbours": "4 Ge at 2.63 Å", "replaces_atom": 71, "counts_as_the_interface": true, "energy_eV": {"r2SCAN": 0.01, "HSE06": 0.01}, "band_offset_shift_eV": {"r2SCAN": 0.0, "HSE06": 0.0}}, {"relaxed_in": "r2SCAN", "place": "the second atomic layer of Ge", "sort": "in place of Ge", "height_over_the_boundary_A": -2.1, "neighbours": "4 Ge at 2.63 Å", "replaces_atom": 75, "counts_as_the_interface": true, "energy_eV": {"r2SCAN": 0.0, "HSE06": 0.0}, "band_offset_shift_eV": {"r2SCAN": 0.0, "HSE06": 0.0}}, {"relaxed_in": "r2SCAN", "place": "the first atomic layer of Ge", "sort": "in place of Ge", "height_over_the_boundary_A": -0.7, "neighbours": "1 Si at 2.60 Å and 3 Ge at 2.63 to 2.64 Å", "replaces_atom": 77, "counts_as_the_interface": true, "energy_eV": {"r2SCAN": 0.03}, "band_offset_shift_eV": {"r2SCAN": 0.01}}, {"relaxed_in": "r2SCAN", "place": "the first atomic layer of Si₀.₅Ge₀.₅", "sort": "in place of Ge", "height_over_the_boundary_A": 0.7, "neighbours": "1 Si at 2.60 Å and 3 Ge at 2.63 to 2.64 Å", "replaces_atom": 81, "counts_as_the_interface": true, "energy_eV": {"r2SCAN": 0.02}, "band_offset_shift_eV": {"r2SCAN": 0.01}}, {"relaxed_in": "r2SCAN", "place": "the interior of Si₀.₅Ge₀.₅", "sort": "in place of Ge", "height_over_the_boundary_A": 13.0, "neighbours": "2 Si at 2.60 Å and 2 Ge at 2.63 Å", "replaces_atom": 117, "counts_as_the_interface": false, "energy_eV": {"r2SCAN": 0.07}}, {"relaxed_in": "r2SCAN", "place": "the interior of Si₀.₅Ge₀.₅", "sort": "in place of Si", "height_over_the_boundary_A": 13.0, "neighbours": "2 Si at 2.60 Å and 2 Ge at 2.63 Å", "replaces_atom": 119, "counts_as_the_interface": false, "energy_eV": {"r2SCAN": 0.06, "HSE06": 0.04}}], "change_in_an_electrons_potential_energy": {"about": "In r²SCAN, with the dopant on that lowest site: the median over the other atoms in slices of 4 Å, against the deep atoms of Ge.", "height_over_the_boundary_A": [-26, -22, -18, -13, -10, -6, -2, 2, 6, 10, 14, 18, 23, 26], "eV": [0.0, 0.0, 0.0, 0.0, 0.0, -0.02, 0.0, -0.02, 0.0, 0.0, 0.0, 0.0, 0.0, 0.0]}, "structures": {"about": "Cartesian positions in Å, both relaxed in r²SCAN. The doped one has the lowest site at the interface, and began from PET-MAD's relaxed structure. Atoms count from 1.", "cell": [[8.0271, 0.0, 0.0], [0.0, 8.0271, 0.0], [0.0, 0.0, 55.6562]], "boundary_z": 28.35, "clean": ["Ge 0.008 -0.032 0.708", "Ge 4.022 3.981 0.708", "Ge 4.005 0.029 0.694", "Ge -0.008 4.042 0.694", "Ge 2.010 0.008 2.128", "Ge 6.024 4.022 2.128", "Ge 6.017 -0.009 2.113", "Ge 2.004 4.005 2.113", "Ge 1.998 2.010 3.546", "Ge 6.011 6.024 3.546", "Ge 2.015 6.017 3.530", "Ge 6.029 2.003 3.531", "Ge 4.017 2.008 4.949", "Ge 0.003 6.022 4.949", "Ge 4.010 6.019 4.964", "Ge -0.004 2.006 4.964", "Ge 0.001 -0.003 6.376", "Ge 4.015 4.010 6.376", "Ge 4.012 0.004 6.374", "Ge -0.001 4.017 6.374", "Ge 2.007 0.002 7.794", "Ge 6.021 4.015 7.794", "Ge 6.020 -0.001 7.792", "Ge 2.006 4.013 7.792", "Ge 2.006 2.008 9.213", "Ge 6.019 6.021 9.213", "Ge 2.008 6.020 9.210", "Ge 6.022 2.007 9.210", "Ge 4.015 2.008 10.629", "Ge 0.001 6.021 10.629", "Ge 4.013 6.021 10.631", "Ge 0.000 2.008 10.631", "Ge 0.000 0.001 12.048", "Ge 4.014 4.014 12.048", "Ge 4.014 0.002 12.049", "Ge 0.001 4.015 12.049", "Ge 2.007 0.002 13.467", "Ge 6.021 4.015 13.467", "Ge 6.021 0.001 13.467", "Ge 2.008 4.015 13.467", "Ge 2.007 2.008 14.886", "Ge 6.021 6.022 14.885", "Ge 2.008 6.022 14.885", "Ge 6.021 2.008 14.885", "Ge 4.014 2.008 16.304", "Ge 0.001 6.021 16.304", "Ge 4.014 6.022 16.304", "Ge 0.001 2.009 16.304", "Ge 0.000 0.002 17.721", "Ge 4.014 4.016 17.721", "Ge 4.015 0.002 17.723", "Ge 0.001 4.015 17.724", "Ge 2.006 0.002 19.140", "Ge 6.019 4.015 19.140", "Ge 6.023 0.002 19.142", "Ge 2.009 4.016 19.142", "Ge 2.008 2.008 20.558", "Ge 6.022 6.021 20.558", "Ge 2.007 6.023 20.560", "Ge 6.021 2.010 20.560", "Ge 4.013 2.005 21.979", "Ge 0.000 6.018 21.978", "Ge 4.016 6.025 21.976", "Ge 0.002 2.012 21.976", "Ge -0.003 0.003 23.388", "Ge 4.011 4.016 23.388", "Ge 4.018 0.000 23.404", "Ge 0.004 4.013 23.403", "Ge 1.999 -0.002 24.807", "Ge 6.013 4.011 24.807", "Ge 6.030 0.005 24.822", "Ge 2.016 4.018 24.821", "Ge 2.011 2.000 26.224", "Ge 6.025 6.013 26.224", "Ge 2.005 6.030 26.239", "Ge 6.018 2.016 26.239", "Ge 4.007 1.978 27.658", "Ge -0.007 5.991 27.659", "Ge 4.023 6.053 27.644", "Ge 0.010 2.039 27.644", "Ge -0.031 0.010 29.034", "Ge 3.982 4.023 29.034", "Si 4.040 -0.006 29.048", "Si 0.026 4.007 29.048", "Ge 2.024 -0.031 30.397", "Ge 6.037 3.982 30.397", "Si 6.000 0.026 30.411", "Si 1.986 4.040 30.411", "Ge 2.036 2.024 31.762", "Ge 6.049 6.037 31.763", "Si 1.978 6.001 31.776", "Si 5.992 1.987 31.776", "Si 4.031 1.984 33.140", "Si 0.017 5.998 33.140", "Ge 3.994 6.042 33.127", "Ge -0.020 2.029 33.127", "Ge -0.025 -0.020 34.498", "Ge 3.989 3.993 34.498", "Si 4.034 0.017 34.499", "Si 0.020 4.031 34.499", "Ge 2.027 -0.025 35.862", "Ge 6.040 3.989 35.862", "Si 5.998 0.020 35.864", "Si 1.985 4.033 35.864", "Ge 2.028 2.027 37.227", "Ge 6.042 6.040 37.227", "Si 1.984 5.998 37.229", "Si 5.997 1.986 37.229", "Si 4.032 1.985 38.594", "Si 0.019 5.999 38.593", "Ge 3.991 6.041 38.592", "Ge -0.023 2.028 38.591", "Ge -0.024 -0.022 39.957", "Ge 3.990 3.991 39.958", "Si 4.032 0.019 39.957", "Si 0.019 4.033 39.957", "Ge 2.026 -0.023 41.322", "Ge 6.041 3.991 41.322", "Si 5.998 0.020 41.322", "Si 1.984 4.034 41.322", "Ge 2.027 2.028 42.687", "Ge 6.040 6.042 42.687", "Si 1.984 5.999 42.687", "Si 5.998 1.985 42.686", "Si 4.032 1.986 44.051", "Si 0.019 5.999 44.052", "Ge 3.990 6.041 44.051", "Ge -0.024 2.028 44.051", "Ge -0.023 -0.023 45.417", "Ge 3.990 3.991 45.417", "Si 4.032 0.020 45.415", "Si 0.018 4.034 45.415", "Ge 2.028 -0.022 46.781", "Ge 6.041 3.992 46.782", "Si 5.997 0.020 46.780", "Si 1.983 4.034 46.780", "Ge 2.026 2.029 48.146", "Ge 6.039 6.043 48.146", "Si 1.984 5.998 48.144", "Si 5.998 1.985 48.144", "Si 4.033 1.988 49.509", "Si 0.019 6.002 49.509", "Ge 3.988 6.038 49.511", "Ge -0.025 2.025 49.510", "Ge -0.021 -0.023 50.881", "Ge 3.993 3.990 50.882", "Si 4.030 0.021 50.868", "Si 0.016 4.034 50.868", "Ge 2.034 -0.018 52.246", "Ge 6.048 3.996 52.246", "Si 5.991 0.019 52.233", "Si 1.977 4.032 52.233", "Ge 2.022 2.038 53.612", "Ge 6.037 6.051 53.611", "Si 1.986 5.993 53.598", "Si 5.999 1.980 53.598", "Si 4.039 2.013 54.960", "Si 0.026 6.026 54.961", "Ge 3.981 6.011 54.974", "Ge -0.033 1.997 54.974"], "doped": ["Ge -0.001 -0.049 0.764", "Ge 4.012 3.964 0.764", "Ge 3.995 0.012 0.749", "Ge -0.018 4.025 0.749", "Ge 2.000 -0.008 2.181", "Ge 6.014 4.005 2.182", "Ge 6.007 -0.025 2.166", "Ge 1.994 3.988 2.166", "Ge 1.988 1.993 3.596", "Ge 6.001 6.007 3.596", "Ge 2.005 6.000 3.580", "Ge 6.019 1.986 3.581", "Ge 4.006 1.992 4.996", "Ge -0.007 6.005 4.995", "Ge 3.999 6.003 5.011", "Ge -0.014 1.989 5.012", "Ge -0.009 -0.020 6.421", "Ge 4.004 3.994 6.421", "Ge 4.001 -0.013 6.418", "Ge -0.012 4.001 6.418", "Ge 1.997 -0.014 7.837", "Ge 6.010 4.000 7.836", "Ge 6.009 -0.018 7.833", "Ge 1.996 3.997 7.835", "Ge 1.994 1.992 9.253", "Ge 6.008 6.005 9.253", "Ge 1.997 6.004 9.252", "Ge 6.011 1.991 9.247", "Ge 4.005 1.992 10.664", "Ge -0.011 6.006 10.667", "Ge 4.003 6.005 10.670", "Ge -0.013 1.992 10.666", "Ge -0.013 -0.014 12.083", "Ge 4.004 3.996 12.083", "Ge 4.004 -0.012 12.083", "Ge -0.013 3.997 12.083", "Ge 1.996 -0.010 13.495", "Ge 6.009 3.998 13.502", "Ge 6.009 -0.013 13.502", "Ge 1.996 3.996 13.495", "Ge 1.995 1.992 14.917", "Ge 6.009 6.006 14.917", "Ge 1.995 6.006 14.902", "Ge 6.009 1.993 14.922", "Ge 4.000 1.992 16.337", "Ge -0.003 6.006 16.324", "Ge 3.994 6.007 16.323", "Ge -0.009 1.994 16.338", "Ge -0.005 -0.020 17.746", "Ge 3.994 4.007 17.745", "Ge 3.996 -0.022 17.747", "Ge -0.004 4.007 17.748", "Ge 1.995 -0.015 19.175", "Ge 6.007 4.017 19.146", "Ge 6.010 -0.031 19.150", "Ge 1.997 4.002 19.177", "Ge 1.997 1.992 20.594", "Ge 6.010 6.005 20.594", "Ge 1.996 6.008 20.602", "Ge 6.007 1.995 20.522", "Ge 4.040 1.990 21.968", "Ge -0.014 6.002 22.023", "Ge 4.006 6.009 22.020", "Ge -0.049 1.996 21.961", "Ge -0.040 0.015 23.401", "Ge 4.029 3.976 23.405", "Ge 4.037 0.011 23.417", "Ge -0.031 3.970 23.417", "Ge 1.989 0.106 24.750", "Ge 6.005 3.989 24.873", "Ge 6.021 -0.009 24.888", "Ge 2.006 3.879 24.772", "Ge 2.003 1.982 26.288", "Ge 6.016 5.995 26.304", "Pb 1.986 6.017 26.311", "Ge 6.008 1.999 26.312", "Ge 4.001 1.959 27.739", "Ge -0.144 5.969 27.859", "Ge 4.134 6.037 27.836", "Ge -0.003 2.020 27.722", "Ge -0.063 0.018 29.164", "Ge 4.000 3.983 29.160", "Si 4.060 -0.001 29.177", "Si -0.006 3.961 29.177", "Ge 2.017 -0.051 30.496", "Ge 6.029 3.925 30.548", "Si 5.993 0.042 30.563", "Si 1.980 4.018 30.510", "Ge 2.027 2.003 31.868", "Ge 6.043 6.016 31.868", "Si 1.972 5.980 31.876", "Si 5.980 1.967 31.948", "Si 4.007 1.964 33.273", "Si 0.013 5.979 33.245", "Ge 3.986 6.023 33.232", "Ge -0.015 2.010 33.257", "Ge -0.025 -0.045 34.611", "Ge 3.975 3.981 34.612", "Si 4.020 -0.009 34.614", "Si 0.018 4.017 34.613", "Ge 2.019 -0.050 35.978", "Ge 6.032 3.972 35.966", "Si 5.992 -0.001 35.968", "Si 1.977 4.021 35.980", "Ge 2.021 2.008 37.331", "Ge 6.034 6.021 37.331", "Si 1.976 5.980 37.345", "Si 5.991 1.966 37.328", "Si 4.026 1.967 38.692", "Si 0.008 5.980 38.699", "Ge 3.986 6.023 38.697", "Ge -0.031 2.009 38.691", "Ge -0.033 -0.040 40.055", "Ge 3.984 3.971 40.055", "Si 4.026 0.002 40.055", "Si 0.010 4.012 40.056", "Ge 2.019 -0.040 41.415", "Ge 6.033 3.971 41.417", "Si 5.990 0.003 41.417", "Si 1.977 4.015 41.415", "Ge 2.019 2.010 42.777", "Ge 6.032 6.023 42.777", "Si 1.976 5.981 42.776", "Si 5.990 1.967 42.779", "Si 4.024 1.968 44.139", "Si 0.011 5.982 44.137", "Ge 3.981 6.023 44.137", "Ge -0.031 2.010 44.139", "Ge -0.032 -0.041 45.500", "Ge 3.981 3.973 45.500", "Si 4.023 0.002 45.498", "Si 0.010 4.016 45.498", "Ge 2.019 -0.040 46.861", "Ge 6.032 3.974 46.860", "Si 5.988 0.002 46.859", "Si 1.974 4.016 46.859", "Ge 2.017 2.012 48.222", "Ge 6.030 6.025 48.222", "Si 1.975 5.981 48.220", "Si 5.989 1.967 48.220", "Si 4.024 1.971 49.581", "Si 0.010 5.984 49.581", "Ge 3.979 6.021 49.583", "Ge -0.034 2.008 49.583", "Ge -0.030 -0.041 50.950", "Ge 3.984 3.973 50.950", "Si 4.020 0.003 50.937", "Si 0.007 4.017 50.937", "Ge 2.025 -0.035 52.311", "Ge 6.039 3.978 52.311", "Si 5.981 0.001 52.298", "Si 1.968 4.015 52.298", "Ge 2.013 2.020 53.674", "Ge 6.027 6.034 53.674", "Si 1.976 5.976 53.660", "Si 5.990 1.962 53.660", "Si 4.030 1.996 55.019", "Si 0.016 6.010 55.019", "Ge 3.972 5.993 55.033", "Ge -0.042 1.980 55.033"]}, "run_times": ["r²SCAN relaxation in our DFT code, 24 runs (160 atoms): 163 to 594 s each on 16 vCPUs (AMD EPYC, Intel Xeon).", "search of the dopant's sites with the learned potential PET-MAD (160 atoms): 407 s on 16 vCPUs (AMD EPYC).", "r²SCAN single point in our DFT code, 12 runs (2 to 160 atoms): 6 to 179 s each on 16 vCPUs (AMD EPYC, Intel Xeon).", "r²SCAN single point in our DFT code, 9 runs (160 atoms): 228 to 527 s each on 32 vCPUs (AMD EPYC).", "HSE06 single point in our DFT code, 5 runs (160 atoms): 234 to 334 s each on 60 vCPUs (Intel Xeon).", "HSE06 single point in our DFT code, 5 runs (160 atoms): 132 to 157 s each on 32 vCPUs (AMD EPYC).", "HSE06 single point in our DFT code, 2 runs (2 to 8 atoms): 15 to 19 s each on 16 vCPUs (AMD EPYC).", "r²SCAN relaxation in our DFT code, 4 runs (320 atoms): 155 to 373 s each on 32 vCPUs (AMD EPYC).", "r²SCAN single point in our DFT code, 4 runs (320 atoms): 485 to 866 s each on 60 vCPUs (Intel Xeon).", "r²SCAN band edges of a bulk crystal in our DFT code, 4 runs (2 to 8 atoms): 4 to 16 s each on 16 vCPUs (AMD EPYC).", "HSE06 band edges of a bulk crystal in our DFT code, 2 runs (2 to 8 atoms): 6 to 23 s each on 16 vCPUs (AMD EPYC)."]}